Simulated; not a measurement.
{"material": "VNi₂Ga on 6H-SiC(0001)", "family": "contacts to silicon carbide", "design": {"semiconductor": "6H-SiC", "face": "(0001)", "contact": "VNi2Ga"}, "name": "VNi₂Ga on 6H-SiC(0001)", "semiconductor": "6H-SiC", "semiconductor_face": "(0001)", "contact": "VNi2Ga", "contact_structure": "relaxed from COD 1522462", "contact_space_group": "Fm-3m", "spin": "none, so any magnetic order is left out", "terminating_element": null, "segregated_element": null, "method": "Periodic cells of alternating semiconductor and contact, each with two interfaces and its own orientation of the contact, which takes the strain. The learned potential PET-MAD chose each cell's endings and arrangement. Our DFT code then relaxed all but the semiconductor's middle in r²SCAN (PAW, 480 eV). A barrier joins r²SCAN's Fermi level to the bulk's HSE06 band edges through the electrostatic potential in that middle, with spin–orbit coupling in the valence edge. It is the named face's, and the interface energy is the mean of that face's and the opposite one's. The interface energy is against the bulk semiconductor and the strained contact, whose strain energy is the learned potential's, at the chemical potentials given, which are in the middle of any range that is left free, and against the pure element for any added atoms. That with no reservoir has each cell at the potentials that favour it least, of those that the two crystals allow. A relaxation has settled once its forces are under 0.12 eV/Å and the next step promises under 0.03 eV, or once they are under 0.35 eV/Å and two steps have gained under 0.03 eV.", "check_against_measurements": {"summary": "This method failed its comparison with measurements on such contacts. Against 8 published barriers of cleanly laid or reacted contacts on bare 6H-SiC, it was 0.39 eV off (root mean square), and 0.18 eV too high on average. Seven more, on oxygen-covered 3C-SiC, were 0.71 eV too low. Over all 15, the difference between two contacts was 0.51 eV off, which is worse than the 0.41 eV of predicting none, and had the right sign in only 12 of 23 pairs that differ by 0.2 eV or more. Most compounds, and interface energies, are unchecked. The calculated gaps are 0.11 to 0.14 eV under the measured ones in Hara's thesis (Kyoto University). So these values are this method's, and aren't known to be a real contact's.", "properties": {}}, "notes": ["with one cell, the barrier is that of the arrangement found, and another search could give a different one", "on this polar face the barrier is rough, as the potential's slope in the semiconductor's middle is followed in a straight line to the face", "every interface is clean and at 0 K; the search lets the outer 3 to 4 Å of each crystal mix, which for a reactive metal can take up most or all of the contact, as that may be only 11 Å thick", "the search is short and can miss the lowest arrangement, and the barriers have no image lowering or band bending", "the k-mesh is shifted to leave out the zone's centre, so states at a band's very edge aren't sampled; a negative barrier means that the Fermi level lies in the band, and its size is rough", "VASP supplied the band edges' small steps from the k-mesh to the true extrema, and the spin–orbit shift", "the search could add or remove outer atoms, so the element that meets the contact needn't be the one that usually ends this face"], "electron_barrier_eV": 0.72, "hole_barrier_eV": 2.19, "hse06_band_gap_eV": 2.91, "interface_energy_J_per_m2": 1.52, "interface_energy_with_no_reservoir_J_per_m2": 2.19, "values_are": "means over the cells", "cells_without_a_result": 0, "barrier_standard_error_eV": 0.27, "barrier_standard_error_is": "from the 0.27 eV by which such a contact's cells usually scatter", "chemical_potentials_against_the_elements_eV": {"Si": -0.36, "C": -0.36, "V": -0.41, "Ni": -0.2, "Ga": -0.41}, "cells": [{"contact_face": "(111)", "contact_strains_percent": [0.3, 0.3], "area_angstrom2": 57.4, "formula": "C63Ga16Ni33Si71V12", "electron_barrier_eV": 0.72, "hole_barrier_eV": 2.19, "interface_energy_J_per_m2": 1.52, "rough_electron_barrier_at_the_opposite_face_eV": 0.96, "k_mesh": [4, 4, 1], "largest_force_eV_per_angstrom": 0.096, "relaxation_settled": true, "thickest_mixed_layer_angstrom": 0.5, "contact_atoms": 61, "contact_atoms_over_3.6_angstrom_from_the_semiconductors": 37, "structure_from_the_learned_potential": {"lattice_angstrom": [[-1.538, 7.993, 0.0], [-6.153, -5.329, 0.0], [-2.299, -5.389, 37.681]], "species": ["V", "V", "V", "V", "Ni", "Ni", "Ni", "Ga", "Ga", "Ga", "Ga", "Ni", "Ni", "Ni", "Ni", "Ni", "Ni", "Ni", "Si", "Si", "Si", "Si", "Si", "Si", "Si", "C", "C", "C", "C", "C", "C", "C", "Si", "Si", "Si", "Si", "Si", "Si", "Si", "C", "C", "C", "C", "C", "C", "C", "Si", "Si", "Si", "Si", "Si", "Si", "Si", "C", "C", "C", "C", "C", "C", "C", "Si", "Si", "Si", "Si", "Si", "Si", "Si", "C", "C", "C", "C", "C", "C", "C", "Si", "Si", "Si", "Si", "Si", "Si", "Si", "C", "C", "C", "C", "C", "C", "C", "Si", "Si", "Si", "Si", "Si", "Si", "Si", "C", "C", "C", "C", "C", "C", "C", "Si", "Si", "Si", "Si", "Si", "Si", "Si", "C", "C", "C", "C", "C", "C", "C", "Si", "Si", "Si", "Si", "Si", "Si", "Si", "C", "C", "C", "C", "C", "C", "C", "Si", "Si", "Si", "Si", "Si", "Si", "Si", "C", "C", "C", "C", "C", "C", "C", "Si", "Si", "Si", "Si", "Si", "Si", "Si", "Ni", "Ni", "Ni", "Si", "Ni", "Ga", "Ga", "Ga", "Ni", "Ga", "Ni", "Ni", "V", "V", "V", "V", "Ni", "Ni", "Ni", "Ni", "Ga", "Ga", "Ga", "Ga", "Ni", "Ni", "Ni", "Ni", "V", "V", "V", "V", "Ni", "Ni", "Ni", "Ni", "Ga", "Ga", "Ga", "Ga", "Ni", "Ni", "Ni", "Ni"], "cartesian_positions_angstrom": [[-3.164, 1.306, -16.496], [-3.952, 5.405, -16.33], [-6.951, 2.703, -16.45], [-6.065, -1.278, -16.244], [-4.581, 3.186, -15.908], [-0.892, 1.553, -15.692], [-1.668, 5.984, -15.587], [-2.268, 3.561, -15.037], [-5.378, 1.072, -14.946], [-4.684, -3.153, -14.86], [-1.937, -0.472, -14.79], [-4.228, -0.842, -13.834], [-7.366, 2.639, -13.73], [-3.307, 5.277, -13.644], [-3.01, 1.414, -13.695], [-6.734, -0.302, -13.537], [-0.756, 2.439, -13.495], [-4.818, 3.092, -13.512], [-2.823, 3.411, -12.402], [-4.816, 0.953, -12.393], [-1.821, 6.325, -12.267], [-1.385, 0.724, -12.273], [-3.278, -2.065, -12.201], [-4.788, -4.084, -12.165], [-5.74, -1.719, -12.152], [-3.028, 3.528, -10.47], [-4.646, 0.894, -10.456], [-1.576, 6.221, -10.394], [-1.529, 0.866, -10.385], [-6.187, 3.561, -10.33], [-3.072, -1.789, -10.35], [-6.109, -1.748, -10.316], [-3.082, 1.766, -9.82], [-6.179, 1.775, -9.78], [-1.529, 4.444, -9.779], [-4.595, 4.411, -9.773], [-1.547, -0.895, -9.731], [-4.593, -0.864, -9.724], [-6.165, -3.538, -9.712], [-3.081, 1.773, -7.91], [-6.161, 1.769, -7.887], [-1.543, 4.441, -7.887], [-4.602, 4.428, -7.883], [-1.542, -0.889, -7.856], [-4.604, -0.875, -7.852], [-6.161, -3.548, -7.845], [-4.617, 2.654, -7.248], [-1.55, 2.668, -7.238], [-6.158, -0.002, -7.235], [-4.607, -2.665, -7.236], [-3.076, 5.325, -7.232], [-7.692, 2.662, -7.227], [-3.072, 0.009, -7.225], [-4.612, -2.665, -5.346], [-6.157, -0.001, -5.345], [-3.075, 0.005, -5.34], [-4.617, 2.66, -5.353], [0.001, -0.002, -5.341], [-1.546, 2.665, -5.347], [-3.078, 5.328, -5.343], [-6.155, -3.551, -4.72], [-1.54, 4.44, -4.716], [-4.614, -0.887, -4.718], [-6.153, 1.775, -4.716], [-1.538, -0.888, -4.715], [-3.079, 1.778, -4.714], [-4.614, 4.437, -4.718], [-6.153, -3.553, -2.831], [-1.538, 4.441, -2.831], [-4.615, -0.888, -2.831], [-6.153, 1.776, -2.831], [-1.538, -0.888, -2.831], [-3.077, 1.776, -2.831], [-4.615, 4.441, -2.831], [-1.538, 0.888, -2.204], [-3.077, 3.553, -2.204], [-6.153, -1.776, -2.204], [-1.538, 6.217, -2.204], [-3.077, -1.776, -2.204], [-4.615, 0.888, -2.204], [-6.153, 3.553, -2.204], [-1.538, 0.888, -0.317], [-3.077, 3.553, -0.317], [-6.153, -1.776, -0.317], [-1.538, 6.217, -0.317], [-3.077, -1.776, -0.317], [-4.615, 0.888, -0.317], [-6.153, 3.553, -0.317], [-4.615, -2.664, 0.314], [-6.153, 0.0, 0.314], [-3.077, 0.0, 0.314], [-4.615, 2.664, 0.314], [0.0, 0.0, 0.314], [-1.538, 2.664, 0.314], [-3.077, 5.329, 0.314], [-4.615, -2.664, 2.206], [-6.153, 0.0, 2.206], [-3.077, 0.0, 2.206], [-4.615, 2.664, 2.206], [0.0, 0.0, 2.206], [-1.538, 2.664, 2.206], [-3.077, 5.329, 2.206], [-1.538, 0.888, 2.831], [-3.077, 3.553, 2.831], [-6.153, -1.776, 2.831], [-1.538, 6.217, 2.831], [-3.077, -1.776, 2.831], [-4.615, 0.888, 2.831], [-6.153, 3.553, 2.831], [-1.539, 0.889, 4.723], [-3.077, 3.548, 4.723], [-6.149, -1.777, 4.728], [-1.542, 6.216, 4.729], [-3.073, -1.774, 4.722], [-4.614, 0.894, 4.728], [-6.158, 3.556, 4.722], [-6.16, -3.556, 5.35], [-1.538, 4.432, 5.343], [-4.607, -0.882, 5.342], [-6.16, 1.781, 5.342], [-1.541, -0.881, 5.351], [-3.07, 1.776, 5.355], [-4.616, 4.44, 5.333], [-4.616, 4.438, 7.219], [-4.604, -0.875, 7.235], [-6.165, 1.78, 7.234], [-1.534, 4.426, 7.238], [-6.162, -3.561, 7.256], [-1.546, -0.874, 7.26], [-3.063, 1.778, 7.266], [-3.071, 5.33, 7.826], [-4.622, -2.659, 7.826], [-6.153, 0.002, 7.834], [-4.616, 2.655, 7.842], [-1.541, 7.987, 7.892], [-3.084, 0.015, 7.907], [-1.525, 2.663, 7.915], [-4.617, -2.658, 9.697], [-3.074, 5.329, 9.704], [-6.152, 0.003, 9.714], [-4.622, 2.659, 9.725], [-7.693, 2.657, 9.84], [-3.085, 0.018, 9.855], [-1.523, 2.661, 9.86], [-4.618, 4.447, 10.22], [-4.67, -0.915, 10.366], [-1.529, 4.502, 10.373], [-6.123, 1.74, 10.389], [-1.575, -0.934, 10.412], [-6.052, -3.57, 10.486], [-3.105, 1.866, 10.512], [-3.598, 0.226, 12.008], [-1.008, 2.989, 12.008], [-1.598, 7.238, 12.056], [-4.644, 4.42, 12.464], [-5.394, -3.888, 12.95], [-5.52, 1.969, 12.98], [-4.843, -1.588, 12.961], [-2.082, 4.907, 12.961], [-3.241, 2.57, 12.982], [-1.552, 0.841, 13.108], [-2.296, -1.508, 13.434], [-6.197, -0.015, 14.228], [-3.825, 0.44, 14.487], [-0.848, 3.02, 14.478], [-1.593, 7.155, 14.541], [-4.702, 4.372, 14.745], [-4.75, -1.71, 15.454], [-1.6, 0.849, 15.556], [-5.453, 2.078, 15.486], [-2.273, 4.92, 15.439], [-5.411, -4.025, 16.128], [-2.384, -1.384, 16.189], [-6.23, -0.025, 16.538], [-3.138, 2.672, 16.127], [-1.652, 7.132, 17.08], [-4.661, 4.409, 17.191], [-0.84, 3.004, 16.952], [-3.851, 0.459, 17.019], [-2.378, 4.865, 17.907], [-5.452, 2.196, 17.927], [-1.612, 0.842, 17.927], [-4.652, -1.79, 17.882], [-5.425, -4.011, 18.641], [-2.355, -1.381, 18.833], [-6.194, 0.01, 18.966], [-3.187, 2.621, 18.69], [-1.585, 7.101, 19.621], [-4.679, 4.41, 19.61], [-0.859, 3.066, 19.402], [-3.88, 0.396, 19.601], [-2.339, 4.862, 20.339], [-5.404, 2.155, 20.438], [-1.592, 0.851, 20.334], [-4.748, -1.82, 20.262]]}, "structure_relaxed_in_r2scan": {"lattice_angstrom": [[-1.538, 7.993, 0.0], [-6.153, -5.329, 0.0], [-2.192, -5.374, 37.645]], "species": ["V", "V", "V", "V", "Ni", "Ni", "Ni", "Ga", "Ga", "Ga", "Ga", "Ni", "Ni", "Ni", "Ni", "Ni", "Ni", "Ni", "Si", "Si", "Si", "Si", "Si", "Si", "Si", "C", "C", "C", "C", "C", "C", "C", "Si", "Si", "Si", "Si", "Si", "Si", "Si", "C", "C", "C", "C", "C", "C", "C", "Si", "Si", "Si", "Si", "Si", "Si", "Si", "C", "C", "C", "C", "C", "C", "C", "Si", "Si", "Si", "Si", "Si", "Si", "Si", "C", "C", "C", "C", "C", "C", "C", "Si", "Si", "Si", "Si", "Si", "Si", "Si", "C", "C", "C", "C", "C", "C", "C", "Si", "Si", "Si", "Si", "Si", "Si", "Si", "C", "C", "C", "C", "C", "C", "C", "Si", "Si", "Si", "Si", "Si", "Si", "Si", "C", "C", "C", "C", "C", "C", "C", "Si", "Si", "Si", "Si", "Si", "Si", "Si", "C", "C", "C", "C", "C", "C", "C", "Si", "Si", "Si", "Si", "Si", "Si", "Si", "C", "C", "C", "C", "C", "C", "C", "Si", "Si", "Si", "Si", "Si", "Si", "Si", "Ni", "Ni", "Ni", "Si", "Ni", "Ga", "Ga", "Ga", "Ni", "Ga", "Ni", "Ni", "V", "V", "V", "V", "Ni", "Ni", "Ni", "Ni", "Ga", "Ga", "Ga", "Ga", "Ni", "Ni", "Ni", "Ni", "V", "V", "V", "V", "Ni", "Ni", "Ni", "Ni", "Ga", "Ga", "Ga", "Ga", "Ni", "Ni", "Ni", "Ni"], "cartesian_positions_angstrom": [[-3.235, 1.306, -16.493], [-4.054, 5.434, -16.263], [-7.085, 2.68, -16.411], [-6.201, -1.265, -16.148], [-4.779, 3.176, -16.009], [-0.953, 1.656, -15.728], [-1.681, 5.936, -15.551], [-2.505, 3.552, -15.045], [-5.375, 1.087, -14.965], [-4.763, -3.175, -14.849], [-1.916, -0.426, -14.768], [-4.208, -0.896, -13.89], [-7.392, 2.682, -13.695], [-3.233, 5.346, -13.593], [-3.055, 1.398, -13.687], [-6.63, -0.262, -13.509], [-0.896, 2.564, -13.518], [-4.785, 3.122, -13.54], [-2.843, 3.428, -12.393], [-4.837, 0.916, -12.393], [-1.721, 6.326, -12.24], [-1.37, 0.804, -12.284], [-3.265, -2.078, -12.212], [-4.741, -4.126, -12.15], [-5.727, -1.785, -12.164], [-3.022, 3.53, -10.469], [-4.636, 0.885, -10.458], [-1.559, 6.228, -10.373], [-1.513, 0.867, -10.394], [-6.167, 3.555, -10.315], [-3.068, -1.792, -10.354], [-6.097, -1.761, -10.324], [-3.072, 1.763, -9.831], [-6.16, 1.77, -9.77], [-1.514, 4.441, -9.789], [-4.582, 4.416, -9.766], [-1.538, -0.895, -9.74], [-4.588, -0.872, -9.727], [-6.148, -3.545, -9.711], [-3.072, 1.769, -7.911], [-6.148, 1.766, -7.876], [-1.533, 4.438, -7.888], [-4.592, 4.427, -7.875], [-1.534, -0.888, -7.859], [-4.595, -0.877, -7.851], [-6.152, -3.551, -7.843], [-4.605, 2.651, -7.252], [-1.542, 2.665, -7.246], [-6.149, -0.005, -7.239], [-4.598, -2.666, -7.241], [-3.065, 5.325, -7.239], [-7.683, 2.66, -7.233], [-3.064, 0.007, -7.232], [-4.606, -2.666, -5.347], [-6.15, -0.004, -5.345], [-3.069, 0.005, -5.341], [-4.609, 2.66, -5.353], [0.007, -0.004, -5.341], [-1.538, 2.664, -5.348], [-3.07, 5.327, -5.344], [-6.149, -3.553, -4.723], [-1.535, 4.439, -4.719], [-4.609, -0.888, -4.721], [-6.147, 1.773, -4.72], [-1.534, -0.889, -4.719], [-3.073, 1.777, -4.718], [-4.609, 4.437, -4.722], [-6.153, -3.553, -2.831], [-1.538, 4.441, -2.831], [-4.615, -0.888, -2.831], [-6.153, 1.776, -2.831], [-1.538, -0.888, -2.831], [-3.077, 1.776, -2.831], [-4.615, 4.441, -2.831], [-1.538, 0.888, -2.204], [-3.077, 3.553, -2.204], [-6.153, -1.776, -2.204], [-1.538, 6.217, -2.204], [-3.077, -1.776, -2.204], [-4.615, 0.888, -2.204], [-6.153, 3.553, -2.204], [-1.538, 0.888, -0.317], [-3.077, 3.553, -0.317], [-6.153, -1.776, -0.317], [-1.538, 6.217, -0.317], [-3.077, -1.776, -0.317], [-4.615, 0.888, -0.317], [-6.153, 3.553, -0.317], [-4.615, -2.664, 0.314], [-6.153, 0.0, 0.314], [-3.077, 0.0, 0.314], [-4.615, 2.664, 0.314], [0.0, 0.0, 0.314], [-1.538, 2.664, 0.314], [-3.077, 5.329, 0.314], [-4.615, -2.664, 2.206], [-6.153, 0.0, 2.206], [-3.077, 0.0, 2.206], [-4.615, 2.664, 2.206], [0.0, 0.0, 2.206], [-1.538, 2.664, 2.206], [-3.077, 5.329, 2.206], [-1.538, 0.888, 2.831], [-3.077, 3.553, 2.831], [-6.153, -1.776, 2.831], [-1.538, 6.217, 2.831], [-3.077, -1.776, 2.831], [-4.615, 0.888, 2.831], [-6.153, 3.553, 2.831], [-1.54, 0.887, 4.721], [-3.077, 3.548, 4.718], [-6.15, -1.78, 4.725], [-1.544, 6.214, 4.726], [-3.076, -1.774, 4.718], [-4.616, 0.893, 4.725], [-6.159, 3.552, 4.718], [-6.16, -3.56, 5.355], [-1.538, 4.431, 5.345], [-4.61, -0.883, 5.344], [-6.163, 1.778, 5.345], [-1.543, -0.883, 5.354], [-3.071, 1.774, 5.355], [-4.617, 4.439, 5.332], [-4.619, 4.438, 7.209], [-4.611, -0.881, 7.232], [-6.169, 1.776, 7.234], [-1.539, 4.426, 7.233], [-6.164, -3.568, 7.259], [-1.551, -0.878, 7.259], [-3.067, 1.776, 7.259], [-3.078, 5.328, 7.833], [-4.623, -2.664, 7.833], [-6.158, -0.002, 7.839], [-4.62, 2.658, 7.837], [-1.548, 7.976, 7.913], [-3.091, 0.011, 7.912], [-1.527, 2.663, 7.916], [-4.62, -2.665, 9.702], [-3.085, 5.323, 9.704], [-6.162, -0.003, 9.712], [-4.625, 2.662, 9.708], [-7.702, 2.642, 9.855], [-3.097, 0.012, 9.853], [-1.528, 2.665, 9.85], [-4.624, 4.438, 10.234], [-4.69, -0.918, 10.383], [-1.538, 4.513, 10.391], [-6.103, 1.728, 10.398], [-1.616, -0.961, 10.476], [-6.062, -3.583, 10.486], [-3.111, 1.868, 10.487], [-3.651, 0.31, 11.994], [-1.026, 2.962, 11.978], [-1.57, 7.302, 12.008], [-4.656, 4.406, 12.468], [-5.394, -3.88, 13.031], [-5.519, 1.947, 12.978], [-4.821, -1.574, 12.939], [-2.075, 4.893, 12.967], [-3.236, 2.599, 13.094], [-1.568, 0.851, 13.135], [-2.241, -1.456, 13.075], [-6.193, -0.024, 14.227], [-3.813, 0.413, 14.491], [-0.824, 3.017, 14.442], [-1.638, 7.104, 14.495], [-4.619, 4.471, 14.732], [-4.738, -1.714, 15.431], [-1.59, 0.823, 15.574], [-5.436, 2.065, 15.47], [-2.226, 4.871, 15.468], [-5.39, -4.05, 16.035], [-2.361, -1.392, 16.216], [-6.205, -0.018, 16.544], [-3.125, 2.657, 16.115], [-1.605, 7.153, 17.115], [-4.69, 4.355, 17.159], [-0.791, 2.993, 16.876], [-3.844, 0.48, 17.025], [-2.379, 4.867, 17.88], [-5.444, 2.194, 17.924], [-1.607, 0.847, 17.896], [-4.632, -1.787, 17.846], [-5.428, -3.991, 18.582], [-2.318, -1.367, 18.883], [-6.208, 0.043, 18.96], [-3.196, 2.608, 18.722], [-1.579, 7.122, 19.666], [-4.681, 4.423, 19.56], [-0.849, 3.091, 19.304], [-3.889, 0.379, 19.612], [-2.343, 4.847, 20.312], [-5.38, 2.183, 20.454], [-1.595, 0.91, 20.29], [-4.76, -1.832, 20.226]]}}], "notes_on_the_results": {"notes": ["the search could add or remove atoms at the chemical potentials given, as if from a reservoir, and the interface energy includes what that gained; had the two crystals been their only source, with pure elements left over, the same cells would give 2.19 J/m², or less if those elements reacted in turn"]}, "run_times": ["structure search with the learned potential PET-MAD (195 atoms): 1,030 s on 16 vCPUs (AMD EPYC).", "r²SCAN relaxation in our DFT code (195 atoms): 347 s on 16 vCPUs (AMD EPYC).", "r²SCAN single point in our DFT code (195 atoms): 1,928 s on 16 vCPUs (AMD EPYC)."]}